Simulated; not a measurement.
{"title": "HF replacing OH on (*O)₃Hf(OH), on α-cristobalite SiO₂(101) with 4.9 single silanols per nm²", "sort": "exchange of an end group", "process": "chemical etching, by neutral molecules or atoms in a vacuum, with no ions, light or solvent", "equation": "(*O)₃Hf(OH) + HF(g) → (*O)₃HfF + H₂O(g)", "notation": "A star marks an atom that is bound to the rest of the solid, a dot a dangling bond, and (g) one molecule or atom in the gas.", "surface": "α-cristobalite SiO₂(101) with 4.9 single silanols per nm². Hf took the place of the reacting Si atom.", "molecules": ["HF, hydrogen fluoride"], "series": [{"series": "A molecule breaks one of a surface atom's bonds (the proton's relay: none; the surface: α-cristobalite SiO₂(101) with 4.9 single silanols per nm²; the site: 1; the bond: to OH; the atom's end groups: (OH); the atom's bonds to the solid: 3; the reacting element: Hf)", "what_changes": "the etchant", "here": "HF"}, {"series": "A molecule breaks one of a surface atom's bonds (the etchant: HF; the surface: α-cristobalite SiO₂(101) with 4.9 single silanols per nm²; the site: 1; the bond: to OH; the atom's end groups: (OH); the atom's bonds to the solid: 3; the reacting element: Hf)", "what_changes": "the proton's relay", "here": "none"}, {"series": "A molecule breaks one of a surface atom's bonds (the etchant: HF; the proton's relay: none; the surface: α-cristobalite SiO₂(101) with 4.9 single silanols per nm²; the site: 1; the bond: to OH; the atom's end groups: (OH); the atom's bonds to the solid: 3)", "what_changes": "the reacting element", "here": "Hf"}], "method": {"slab": "The slab was cut from the bulk crystal, with two sheets of tetrahedra. Its lowest layers are held at the bulk's places, and their cut bonds are capped with H. Its top was annealed with the learned potential PET-MAD-S 1.6, and r²SCAN+rVV10 then chose among several forms. For this record DFT relaxed all but the 40 held atoms of the slab's 112 (HfSi₃₁H₁₆O₆₄), in a periodic cell of 12.86 by 12.86 Å at 99° (1.63 nm²) that is 25 Å high. The cell's sides and the held atoms' places were set beforehand, with our DFT code, another plane-wave PAW code.", "dft": "Plane-wave PAW DFT in VASP 6.6.1, with a cutoff of 500 eV, the Γ point alone, Gaussian smearing of 0.01 eV and a dipole correction. Each gas is one molecule in a box, at the same cutoff. The PAW datasets are VASP's F_GW_new, H_GW, Hf_sv_GW, O_GW_new and Si, whose projectors are applied in real space on slabs. Structures were converged on r²SCAN+rVV10's own forces, to 0.03 eV/Å unless a doubt says otherwise, by our optimiser, in which a learned potential only chooses the next point. Each energy is then a single point from a fresh start, with its total moment held at a whole number. Where a closed shell on a slab had orbitals that polarise easily, or a narrow gap, a start with opposed moments was tried too, and a triplet if that won, if the gap was narrow or, in r²SCAN+rVV10, if one atom had filled and empty levels close together. A molecule with a small gap was tried at other total moments. Other methods began from r²SCAN+rVV10's moments, and on a slab kept an open shell's total. The lowest state is given, and that search can miss a lower one. The values in HSE06-D3(BJ), rev-vdW-DF2 and RPBE are such single points on r²SCAN+rVV10's structures, and not those methods' own minima or saddles. RPBE has no dispersion term, so can put a state that dispersion binds, as it does a large adsorbed molecule, far too high. Short launches in RPBE start each run, seed its spins, and print the charges of r²SCAN+rVV10's orbitals, which they then hold still. Their energies and forces, of which VASP can warn, aren't used. HSE06's exact exchange is on VASP's coarser grid (PRECFOCK = Fast), which by an estimate puts about 1% of such cases off by 0.02 to 0.05 eV, or over 10% of a small value.", "search": "Paths were searched with the potential PET-MAD (PET-MAD-S 1.6, learned from r²SCAN without spin), with D3(BJ) added. From 1 choice of reacting atoms it relaxed 156 poses with the bonds half made, tried to climb from 6 of them to saddles, and drove the bonds from 16 other starts, and found 18 paths, repeats included. 5 of the lowest paths were then tried in DFT. The record gives one that runs downhill from the gas if there is one, and otherwise the lowest, preferring those without side reactions. Each saddle has a negative curvature in DFT, and was followed down on both sides. A lower path, or another reaction altogether, may exist. Any barrier between the gas and the path's start wasn't searched for in DFT. Beside those counts, a second search from 22 new starts, with another learned potential, offered DFT two further paths. The path that is given came from it. The lowest product was also sought by a second search, from new starts. Adsorbed forms were then sought again, by 113 relaxations on PET-MAD, this time also keeping those in which a proton passes to a base. DFT relaxed none of the new forms.", "clusters": "A value “on a cluster” is the slab's in HSE06-D3(BJ), plus the named method's less HSE06-D3(BJ)'s on H5FHfO4, which is cut from each structure around the reacting atoms, with H on its 3 cut bonds. A gas is its own cluster. Those runs are PySCF's, all-electron and scalar-relativistic (X2C), with density fitting and no counterpoise correction. The functionals are in x2c-TZVPPall with added diffuse functions, and the VV10 and rVV10 terms are evaluated on densities that were converged without them. Whatever the cluster leaves out, such as most of a molecule's binding by dispersion, stays the hybrid's. As a test of the cut, the change from r²SCAN+rVV10 to HSE06-D3(BJ) in the reaction energy differs by 0.03 eV between cluster and slab, or 7% of that value. In six steps of deposition, ωB97M-V's values on a cluster lay a mean 0.07 eV (6%) from its values on the whole slab in our DFT code, mostly binding more, and 0.19 eV (25%) for one adsorption.", "zero_point_terms": "They are harmonic, from the vibrations of 8 atoms at and around the reacting bonds, with all the others held. DFT's are from central differences of 0.03 Å, which soften the turning of an X–H, so that a free H₂'s or HF's reads up to about 200i cm⁻¹. "}, "known_errors": ["Where 17 saddles from the same search were set against experiments, mostly for small molecules on silicon and metals, r²SCAN+rVV10's energy from the gas was off by 0.38 eV on average (70% of their mean size), and too low in 16. Against seven measured activation energies of eliminations from silanes, halodisilanes and germanes in the gas, r²SCAN+rVV10 with zero-point terms was off by 0.18 eV on average (8%), and missed our mark on the changes between like reactions (0.28 eV off, or about 100% of their mean size). On those molecules ωB97M-V (7%) and CCSD(T) (5%) met our marks. The highest step of one atom's removal didn't predict the measured activation energies of eight whole etches of Si and SiO₂, and missed our mark. Three of those, all by halogens or their atoms, had a stage for which no path to a stable product was found, and the other five were off by 0.8 eV on average (about 80%). These checks, and any counts of repeated searches, are from calculations in our DFT code, another code. The quickest 26 of 28 steps that were searched afresh in both codes had the same sort of outcome, though in one a search found only a part of the path. Their r²SCAN+rVV10 barriers and other energies differed by a mean 0.018 eV (under 2%), and by at most 0.05 eV but for two reaction energies (0.13 and 0.28 eV), whose searches probably found different products. The other 2 weren't compared.", "In a random 44 steps with a whole barrier, a harder search from another seed moved that by a mean 0.04 eV (3%), and lowered no highest saddle by over 0.05 eV, but in two it found only a barrier 0.3 or 0.5 eV (5 or 48%) higher. Of eight with a partial or stray path, it lowered one by 1.05 eV (75% of those barriers' mean). Of 11 with no barrier, it gave a saddle in one. ", "Energies are electronic ones, extrapolated to no smearing, with no zero-point, thermal or entropy terms and no spin–orbit coupling. They hold for this slab and coverage, and the slab's size wasn't varied for this case.", "A lower adsorbed form may still lie nearby. "], "doubts": ["Some of these results are doubtful; see the notes after them."], "reacting_bonds": {"mechanism_searched": "The reacting Hf atom gains F, and the O atom from which it parts gains H.", "site_and_mechanism": "directly", "bonds_to_form": ["Hf81–F113", "O105–H114"], "bonds_to_break": ["F113–H114", "Hf81–O105"]}, "outcome": "One saddle was found on the path. The step's largest rise is from the path's start to the products apart.", "values": [{"quantity": "barrier, for a later part of the step", "definition": "The energy of the saddle less that of the path's start.", "eV": {"r²SCAN+rVV10": 0.47, "HSE06-D3(BJ)": 0.38, "rev-vdW-DF2": 0.41, "RPBE": 0.28, "ωB97M-V on a cluster": 0.46}, "agreement": "The slab's 3 methods with dispersion span 0.09 eV, or 19% of r²SCAN+rVV10's value.", "zero_point_term_to_add_eV": {"r²SCAN+rVV10": -0.02}}, {"quantity": "saddle's energy from the gas, for a later part of the step", "definition": "The energy of the saddle less that of the reactants apart. It's negative where the saddle lies below the gas's level.", "eV": {"r²SCAN+rVV10": -1.17, "HSE06-D3(BJ)": -1.11, "rev-vdW-DF2": -1.07, "RPBE": -0.87, "ωB97M-V on a cluster": -1.13}, "agreement": "The slab's 3 methods with dispersion agree on the sign, and span 0.10 eV, or 9% of r²SCAN+rVV10's value. RPBE, without dispersion, has the same sign as r²SCAN+rVV10.", "zero_point_term_to_add_eV": {"r²SCAN+rVV10": 0.13}}, {"quantity": "reverse barrier, for a part of the step", "definition": "The energy of the saddle less that of the path's end.", "eV": {"r²SCAN+rVV10": 0.05, "HSE06-D3(BJ)": 0.07, "rev-vdW-DF2": 0.07, "RPBE": 0.14, "ωB97M-V on a cluster": 0.05}, "agreement": "The slab's 3 methods with dispersion span 0.02 eV.", "zero_point_term_to_add_eV": {"r²SCAN+rVV10": 0.0}}, {"quantity": "largest rise", "definition": "Each method's own largest rise from one state to a later one, between the reactants and the products, among the states that it calculated. In r²SCAN+rVV10 it's from the path's start to the products apart.", "eV": {"r²SCAN+rVV10": 1.16, "HSE06-D3(BJ)": 1.01, "rev-vdW-DF2": 1.01, "RPBE": 0.5, "ωB97M-V on a cluster": 1.1}, "agreement": "The slab's 3 methods with dispersion span 0.15 eV, or 13% of r²SCAN+rVV10's value.", "zero_point_term_to_add_eV": {"r²SCAN+rVV10": -0.12}}, {"quantity": "adsorption energy", "definition": "The energy of the adsorbed complex less that of the reactants apart. It's negative where the gas binds, before it reacts. Only places near the reacting sites were searched.", "eV": {"r²SCAN+rVV10": -0.78, "HSE06-D3(BJ)": -0.64, "rev-vdW-DF2": -0.66, "RPBE": -0.31, "ωB97M-V on a cluster": -0.74}, "agreement": "The slab's 3 methods with dispersion agree on the sign, and span 0.14 eV, or 18% of r²SCAN+rVV10's value. RPBE, without dispersion, has the same sign as r²SCAN+rVV10.", "zero_point_term_to_add_eV": {"r²SCAN+rVV10": 0.1}}, {"quantity": "reaction energy", "definition": "The energy of the products apart less that of the reactants apart. It's negative where the step releases energy. The surface after was relaxed from this path's end, and may not be in its lowest form.", "eV": {"r²SCAN+rVV10": -0.48, "HSE06-D3(BJ)": -0.48, "rev-vdW-DF2": -0.47, "RPBE": -0.66, "ωB97M-V on a cluster": -0.49}, "agreement": "The slab's 3 methods with dispersion agree on the sign, and span 0.01 eV, or 2% of r²SCAN+rVV10's value. RPBE, without dispersion, has the same sign as r²SCAN+rVV10.", "zero_point_term_to_add_eV": {"r²SCAN+rVV10": 0.03}}, {"quantity": "reaction energy before anything leaves", "definition": "The energy of the path's end less that of the reactants apart.", "eV": {"r²SCAN+rVV10": -1.22, "HSE06-D3(BJ)": -1.17, "rev-vdW-DF2": -1.14, "RPBE": -1.01, "ωB97M-V on a cluster": -1.17}, "agreement": "The slab's 3 methods with dispersion agree on the sign, and span 0.08 eV, or 7% of r²SCAN+rVV10's value. RPBE, without dispersion, has the same sign as r²SCAN+rVV10.", "zero_point_term_to_add_eV": {"r²SCAN+rVV10": 0.13}}, {"quantity": "desorption energy of what leaves", "definition": "The energy of the products apart less that of the path's end. It includes the surface's relaxation afterwards, and no barrier to it was searched for.", "eV": {"r²SCAN+rVV10": 0.74, "HSE06-D3(BJ)": 0.69, "rev-vdW-DF2": 0.68, "RPBE": 0.36, "ωB97M-V on a cluster": 0.68}, "agreement": "The slab's 3 methods with dispersion agree on the sign, and span 0.06 eV, or 8% of r²SCAN+rVV10's value. RPBE, without dispersion, has the same sign as r²SCAN+rVV10.", "zero_point_term_to_add_eV": {"r²SCAN+rVV10": -0.1}}], "notes": ["A separate search over sites and conformers found no product of this equation alone that lies more than 0.05 eV below this path's.", "No rate is given, since the barrier or the vibrations that were calculated don't support one."], "states": {"about": "All of these are r²SCAN+rVV10's, unless a key names another method. An atom's number is its place in the cell, and a bonded neighbour is any atom within about 1.3 times the sum of the covalent radii, which at a saddle can be a mere contact. Energies count from the surface before the step, with any arriving gas far away. An imaginary wavenumber is from DFT's curvature along a direction that the optimiser's model gave, so its size is roughly a lower limit. Stiff vibrations are the harmonic ones above 1300 cm⁻¹, of the atoms around the reacting bonds alone. A slab's gap and edges are those of the whole thin slab at its k-points, surface states and underside included, so they aren't the material's own. Where a molecule has no bound empty level, its LUMO is a state of its box. The dipole is the whole cell's, and is positive where its positive end is on top. Bader's charges are from VASP's smooth valence density, in basins that critic2 found, and in tests lay up to 0.23 e from those of our DFT code (about 6% of Si's, and 10% of H's). ", "in_order": [{"state": "the surface before the step", "is": "a minimum", "lengths_Å": {"Hf81–O105": 1.95}, "stiff_vibrations_per_cm": [3771], "bonded_neighbours_Å": {"Hf81": "O57 1.93, O78 1.93, O85 1.95, O105 1.95", "O105": "H109 0.97, Hf81 1.95"}, "bader_charges_e": {"Hf81": 2.6, "O105": -1.31}, "gap_eV": {"r²SCAN+rVV10": 6.59, "HSE06-D3(BJ)": 7.62}, "band_edges_from_the_vacuum_eV": {"r²SCAN+rVV10": {"highest_filled": -8.21, "lowest_empty": -1.62}, "HSE06-D3(BJ)": {"highest_filled": -9.07, "lowest_empty": -1.45}}, "dipole_e_Å": -0.01}, {"state": "the arriving gas", "is": "a molecule of HF", "lengths_Å": {"F113–H114": 0.92}, "stiff_vibrations_per_cm": [4055], "bonded_neighbours_Å": {"F113": "H114 0.92", "H114": "F113 0.92"}, "bader_charges_e": {"F113": -0.77, "H114": 0.77}, "homo_lumo_gap_eV": {"r²SCAN+rVV10": 9.72, "HSE06-D3(BJ)": 10.73}}, {"state": "the adsorbed complex", "is": "a minimum off the path, the lowest that was found with the gas whole, which may lie at another site", "energy_eV": -0.78, "lengths_Å": {"F113–H114": 0.97, "F113–Hf81": 2.39, "H114–O106": 1.68}, "stiff_vibrations_per_cm": [3038, 3689], "bonded_neighbours_Å": {"Hf81": "O78 1.92, O57 1.95, O105 1.97, O85 1.97, F113 2.39", "O106": "H110 0.97, Si82 1.66", "F113": "H114 0.97, Hf81 2.39", "H114": "F113 0.97"}, "bader_charges_e": {"Hf81": 2.64, "O106": -1.47, "F113": -0.81, "H114": 0.79, "sum over the atoms from the gas": -0.02}, "gap_eV": {"r²SCAN+rVV10": 6.26, "HSE06-D3(BJ)": 7.26}, "dipole_e_Å": 0.13}, {"state": "the path's start", "is": "a minimum", "energy_eV": -1.64, "lengths_Å": {"Hf81–F113": 1.96, "O105–H114": 0.96, "F113–H114": 2.25, "Hf81–O105": 2.19}, "stiff_vibrations_per_cm": [1614, 3018, 3809], "bonded_neighbours_Å": {"Hf81": "O85 1.94, O78 1.94, O57 2.01, O105 2.19, F113 1.96", "O105": "H114 0.96, H109 1.00, Hf81 2.19", "F113": "Hf81 1.96", "H114": "O105 0.96"}, "bader_charges_e": {"Hf81": 2.68, "O105": -1.37, "F113": -0.74, "H114": 0.7, "sum over the atoms from the gas": -0.04}, "gap_eV": {"r²SCAN+rVV10": 6.42, "HSE06-D3(BJ)": 7.38}, "dipole_e_Å": 0.27}, {"state": "the saddle", "is": "a saddle", "energy_eV": -1.17, "lengths_Å": {"Hf81–F113": 1.93, "O105–H114": 0.97, "F113–H114": 1.9, "Hf81–O105": 3.39}, "angles_deg": {"H114–F113–Hf81": 110, "O105–Hf81–F113": 51, "F113–H114–O105": 132, "Hf81–O105–H114": 67}, "stiff_vibrations_per_cm": [1661, 3579, 3745], "bonded_neighbours_Å": {"Hf81": "O85 1.91, O78 1.93, O57 1.94, F113 1.93", "O105": "H114 0.97, H109 0.97", "F113": "Hf81 1.93", "H114": "O105 0.97"}, "bader_charges_e": {"Hf81": 2.63, "O105": -1.36, "F113": -0.72, "H114": 0.67}, "gap_eV": {"r²SCAN+rVV10": 6.41, "HSE06-D3(BJ)": 7.54}, "dipole_e_Å": -0.09}, {"state": "the path's end", "is": "a minimum", "energy_eV": -1.22, "lengths_Å": {"Hf81–F113": 1.93, "O105–H114": 0.97, "F113–H114": 1.94, "Hf81–O105": 3.99}, "stiff_vibrations_per_cm": [1669, 3652, 3734], "bonded_neighbours_Å": {"Hf81": "O85 1.92, O78 1.93, O57 1.93, F113 1.93", "O105": "H114 0.97, H109 0.97", "F113": "Hf81 1.93", "H114": "O105 0.97"}, "bader_charges_e": {"Hf81": 2.63, "O105": -1.29, "F113": -0.72, "H114": 0.67}, "gap_eV": {"r²SCAN+rVV10": 6.4, "HSE06-D3(BJ)": 7.55}, "dipole_e_Å": -0.14}, {"state": "the surface after the step", "is": "a minimum", "lengths_Å": {"Hf81–F113": 1.91}, "bonded_neighbours_Å": {"Hf81": "F113 1.91, O85 1.93, O57 1.93, O78 1.94", "F113": "Hf81 1.91"}, "bader_charges_e": {"Hf81": 2.63, "F113": -0.7}, "gap_eV": {"r²SCAN+rVV10": 6.64, "HSE06-D3(BJ)": 7.66}, "band_edges_from_the_vacuum_eV": {"r²SCAN+rVV10": {"highest_filled": -8.24, "lowest_empty": -1.6}, "HSE06-D3(BJ)": {"highest_filled": -9.1, "lowest_empty": -1.44}}, "dipole_e_Å": -0.04}, {"state": "the leaving gas", "is": "a molecule of H₂O", "lengths_Å": {"O105–H114": 0.96}, "stiff_vibrations_per_cm": [1630, 3779, 3882], "bonded_neighbours_Å": {"O105": "H109 0.96, H114 0.96", "H114": "O105 0.96"}, "bader_charges_e": {"O105": -1.21, "H114": 0.6}, "homo_lumo_gap_eV": {"r²SCAN+rVV10": 7.2, "HSE06-D3(BJ)": 7.95}}]}, "structures": {"about": "Positions in Å of the reacting groups and the atoms that hold them, with the vacuum along +z. The minima and saddles are r²SCAN+rVV10's. The slab is periodic in its plane, so two bonded atoms may be printed a cell apart.", "the path's start": "O57 5.14 11.02 11.76; O78 3.39 13.25 12.49; Hf81 4.91 12.33 13.27; O85 6.45 13.45 12.93; O105 4.81 10.48 14.43; H109 4.96 9.51 14.21; F113 4.54 12.84 15.13; H114 4.69 10.61 15.38", "the saddle": "O57 5.15 10.89 11.79; O78 3.39 13.18 12.51; Hf81 4.99 12.28 13.13; O85 6.43 13.50 12.88; O105 3.31 9.96 14.95; H109 3.81 9.21 14.59; F113 5.08 11.93 15.03; H114 3.94 10.47 15.47", "the path's end": "O57 5.13 10.91 11.72; O78 3.40 13.23 12.48; Hf81 4.98 12.28 13.07; O85 6.45 13.50 12.91; O105 2.96 9.69 15.34; H109 3.47 9.03 14.83; F113 4.87 11.65 14.89; H114 3.64 10.33 15.59"}, "notes_on_the_results": {"doubts": ["At the path's start F113–H114 parted already. No saddle was located for that, and one may lie higher.", "One of the potential's lowest adsorbed complexes reacted as DFT relaxed it, by this step or another, so there may be a way with no barrier."]}, "run_times": ["search for the step's paths with the learned potential PET-MAD and D3(BJ) (114 atoms): 2,503 s on 16 vCPUs (AMD EPYC).", "starts for a second search with the learned potential PET-MAD and D3(BJ) (114 atoms): 332 s on 8 vCPUs (AMD EPYC).", "searches for saddles and their ends with a learned potential, and not DFT (114 atoms): 37 s on one shared H100.", "single points on a second search's paths with the learned potential PET-MAD and D3(BJ) (114 atoms): 174 s on 4 vCPUs (AMD EPYC).", "search for the lowest product with the learned potential PET-MAD and D3(BJ) (114 atoms): 595 s on 16 vCPUs (AMD EPYC).", "first guesses at the step's saddles with the learned potential PET-MAD and D3(BJ) (114 atoms): 438 s on 16 vCPUs (AMD EPYC).", "relaxations with a learned potential, and not DFT (111 atoms): 18 s on one shared H100.", "checks of the proposed structures with the learned potential PET-MAD and D3(BJ) (114 atoms): 33 s on 8 vCPUs (AMD EPYC).", "search for adsorbed complexes with the learned potential PET-MAD and D3(BJ) (114 atoms): 693 s on 16 vCPUs (AMD EPYC).", "single points of a molecule or a capped cluster in HSE06-D3(BJ), ωB97M-V, r²SCAN+rVV10, in a triple-zeta basis, in PySCF, 8 runs (2 to 11 atoms): 8 to 123 s each on 8 vCPUs (AMD EPYC, Intel Xeon)."]}